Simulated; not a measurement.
{"formula": "MoCuP2", "space_group": "P6_3/mmc", "property": "electric field gradients and quadrupole couplings", "method": {"name": "r²SCAN", "program": "dft", "known_error": "In our tests on 74 crystals, 83 quadrupole couplings of various elements lay typically 10% from the measured ones, and within 25% four times in five, though small ones can be far off."}, "notes": ["The gradients are for atoms at rest. Vzz is the tensor's principal value of largest size. A coupling is the size of eQVzz/h, for the isotope's tabulated quadrupole moment Q (Stone, IAEA, INDC(NDS)-0833, 2021)."], "caution": "Some of these results are doubtful; see the notes after them.", "values": {"sites": {"Mo": {"Vzz_1e21_V_per_m2": -0.32, "asymmetry": 0.0, "isotope": "95Mo", "quadrupole_coupling_size_MHz": 0.173, "highest_NQR_line_MHz": 0.052}, "Cu": {"Vzz_1e21_V_per_m2": -2.38, "asymmetry": 0.0, "Vzz_axis": "along c", "isotope": "63Cu", "quadrupole_coupling_size_MHz": 12.7, "highest_NQR_line_MHz": 6.33}, "P": {"Vzz_1e21_V_per_m2": 1.17, "asymmetry": 0.0}}}, "structure": {"cell": {"a": 3.43, "c": 11.326}, "sites": [["Mo", "2b", 0, 0, 0.25], ["Cu", "2a", 0, 0, 0], ["P", "4f", "1/3", "2/3", 0.1222]], "relaxed_in": "r²SCAN", "starting_structure": "a calculated one from the Alexandria database"}, "ground_state": {"method": "r²SCAN", "program": "dft", "energy_above_hull_meV_per_atom": 91, "magnetic_order": "none"}, "notes_on_the_results": {"notes": ["By Löwdin's projections, Cu's d orbitals hold 9.63 electrons, and dxy + dx²−y² − (dxz + dyz)/2 − dz² is +0.01, with z along the axis of Vzz. These counts move charge from anions to cations, so they compare only between sites with like neighbours, and to about 0.03 electron. A positive imbalance makes Vzz more positive, but uneven p orbitals, which aren't counted, often outweigh it.", "At Mo and P, a coarser mesh of k-points may change the gradient by up to a quarter, or by 0.04 × 10²¹ V/m² where it is small."]}, "run_times": {"this_property": ["r²SCAN single point with electric field gradients (8 atoms, 4,608 k-points): 7 s on 16 vCPUs (AMD EPYC).", "r²SCAN single point with electric field gradients (8 atoms, 2,166 k-points): 30 s on 4 vCPUs (Intel Xeon).", "r²SCAN single point (8 atoms, 980 k-points): 21 s on 4 vCPUs (Intel Xeon).", "Together these used 5.3 vCPU-minutes."]}}